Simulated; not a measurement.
{"formula": "Y2Ga3Al", "space_group": "Fmmm", "property": "optical response and colour of a metal", "method": {"name": "r²SCAN", "program": "dft", "known_error": "In our tests on 21 metals, its reflectance near 633 nm missed the measured one by 4 percentage points in the median, but by 19 to 28 in copper, TiN and AuAl₂, and in an earlier test by 38 in VN."}, "notes": ["The spectrum is that of independent particles, without local fields or spin–orbit coupling. The free electrons' damping isn't calculated, but taken as 0.1 eV. The transitions between bands are smeared by 0.1 eV, and their lifetimes, which would smooth peaks and dips, are left out.", "A reflectance is a flat surface's at normal incidence, and the colour is that of its mirror reflection in daylight. They and ε are means over polarisations. The film is free-standing and has that mean ε, and the sunlight is AM1.5G. The sphere is far smaller than the wavelength, and a value for a range is a mean over photon energy. The dip is the lowest clear local minimum from 390 to 750 nm, and its place is only rough.", "The lowest plasmon is taken as the first energy at which ε₁ rises through zero with an ε₂ under 2, or under 5 if that zero is sharp. The strongest peak of energy loss can lie far higher. Over 8 eV ε₁ often grazes zero, so the plasmon can be many eV wide, and another zero could have counted. Its energy hasn't been tested against measurement."], "values": {"unscreened_plasma_energy_of_free_electrons_eV": 4.33, "least_unscreened_plasma_energy_over_polarisations_eV": 3.78, "polarisation_of_plasmon_and_onset": "along b", "lowest_plasmon_eV": 13.97, "interband_onset_eV": null, "reflectance_percent": {"450 nm": 45, "550 nm": 43, "633 nm": 49, "650 nm": 50}, "permittivity_at_633_nm": {"ε1": 5.6, "ε2": 17}, "dip_in_reflectance": {"wavelength_nm": 520, "reflectance_percent": 42}, "interband_ε2": {"0.5 eV": 16, "0.75 eV": 10, "1 eV": 8.6, "1.25 eV": 13, "1.5 eV": 21, "2 eV": 17, "3 eV": 15, "5 eV": 8.4}, "colour_CIELAB": {"L*": 73, "a*": 5, "b*": 0, "C*": 5}, "sunlight_absorbed_by_an_opaque_piece_percent": 50, "daylight_through_a_10_nm_film_percent": 30, "width_of_hyperbolic_range_eV": 0.0, "absorption_of_a_small_sphere_in_water_um2_per_um3": {"400 to 700 nm": 13, "700 to 1350 nm": 6.8}, "mean_interband_ε2_from_800_to_2500_nm": 12}, "structure": {"cell": {"a": 8.273, "b": 8.417, "c": 14.577}, "sites": [["Y", "8f", 0.25, 0.25, 0.25], ["Y", "8g", 0.247, 0, 0], ["Ga", "8i", 0, 0, 0.1663], ["Ga", "16m", 0, 0.2502, 0.417], ["Al", "8i", 0, 0, 0.3336]], "relaxed_in": "r²SCAN", "starting_structure": "a calculated one from the Alexandria database"}, "ground_state": {"method": "r²SCAN", "program": "dft", "energy_above_hull_meV_per_atom": 14, "magnetic_order": "none"}, "notes_on_the_results": {"notes": ["The free electrons' plasma energy is 4.33 eV (3.8 along a, 4.7 along b and 4.5 along c). The plasmon is given for light polarised along b, where the crystal conducts best. That polarisation's ε₁ first rises through zero at 1.00 eV, but with an ε₂ of 11 that is too damped to count as a plasmon. The lowest zero that is sharp, or has little loss, is the plasmon at 13.97 eV.", "Up to 8 eV, the mean ε₂ of the transitions between bands has local peaks of 22 at 1.6 eV and 18 at 3.4 eV. For light polarised along b, the ε₂ of the transitions between bands is already over 1 at 0.3 eV, the lowest energy that is looked at, so no onset is given. A clear window, in which it stays under 1 just above the plasmon, is looked for only where the plasmon lies under 5 eV.", "At 633 nm, by axis, ε is 17 + 22i along a, 0.21 + 14i along b and −0.52 + 14i along c. Depending on the polarisation, it reflects 51% along a, 47% along b and 49% along c, a contrast of 3 points by the unrounded values.", "Between 0.5 and 5 eV, a small sphere of it in water absorbs with its most prominent peak at 0.99 eV, where its cross-section for each volume is 9.4 μm² per μm³ and ε is −6.6 + 9.8i for the polarisation that absorbs most. By 5 eV that cross-section has risen further, to 59. The sphere's plasmon needs ε₁ near −3.5 and a small ε₂.", "From 5.56 eV to 6.40 eV, ε₁ is negative for one polarisation and positive for another, and that is the widest of several such stretches. But to count as hyperbolic it has to be larger in size than ε₂ in both, and no such range is 0.05 eV wide. Within that stretch it comes nearest at 5.92 eV, where ε is 0.74 + 7.3i along a, −5.0 + 7.0i along b and −4.9 + 6.9i along c."]}, "run_times": {"this_property": ["r²SCAN single point with independent-particle optics (12 atoms, 243 k-points, 159 bands, k·p interpolation between the k-points): 3.8 min on 4 vCPUs (AMD EPYC)."]}}